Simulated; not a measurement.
{"formula": "RbZnCl3", "space_group": "Cmc2_1", "property": "relaxed structure and formation energy", "method": {"name": "r²SCAN+rVV10", "program": "dft", "known_error": "On compounds with a large volume per atom in our tests, it missed measured formation enthalpies by 0.06 eV per atom and volumes by 1.7% on average. Its competing phases and elements may have used any of our builds. Put on one zero, their energies agreed within 0.13 meV per atom in nine of ten, but about one magnetic run in fifty ended in another state."}, "notes": ["A learned potential took the relaxation's first steps, and DFT finished it. No distortion of lower symmetry was looked for, except any that an order of spins or orbitals brings, so the crystal may be unstable against one.", "The hull is built from a list of measured and predicted phases of these elements, in the same method. Most of those were relaxed by a learned potential and then loosely by DFT, which in a few left the potential's cell as it was.", "A label such as Cl1 counts that element's sites, in the structure's order.", "The formation energy is relative to bcc Rb, hcp Zn and Cl₂ molecules.", "The gap of a halide in r²SCAN+rVV10 is typically 25 to 35% too narrow, by our tests."], "caution": "Some of these results are doubtful; see the notes after them.", "structure": {"cell": {"a": 7.265, "b": 12.688, "c": 5.943}, "sites": [["Rb", "4a", 0, 0.1362, 0], ["Zn", "4a", 0, 0.4282, 0.1207], ["Cl", "4a", 0, 0.3992, 0.5062], ["Cl", "8b", 0.2327, 0.1384, 0.5065]], "relaxed_in": "r²SCAN+rVV10", "before_relaxation": {"source": "a calculated one from the Open Quantum Materials Database", "space_group": "P2_1", "cell": {"a": 7.045, "b": 5.965, "c": 8.57, "beta": 111.5}, "sites": [["Rb", "2a", 0.0476, 0, 0.2522], ["Zn", "2a", 0.4864, 0.0744, 0.8552], ["Cl", "2a", 0.1843, 0.988, 0.6609], ["Cl", "2a", 0.2147, 0.4974, 0.1703], ["Cl", "2a", 0.4892, 0.472, 0.8738]]}}, "values": {"formation_energy_eV_per_atom": -1.815, "energy_above_hull_meV_per_atom": 5, "cohesive_energy_eV_per_atom": 3.11, "band_gap_eV": 4.98, "gap_is_direct": true, "least_direct_gap_eV": 4.98, "density_g_per_cm3": 3.12, "volume_Å3_per_atom": 27.39, "magnetic_order": "none", "dimensions_of_bonding": 3, "is_polar": true, "nearest_neighbours_Å": {"Zn–Cl": 2.22, "Rb–Cl": 3.39}, "neighbours": {"Rb": "10 Cl at 3.39 to 3.87 Å and 1 Zn at 3.77 Å [2 more Cl at 4.44 to 4.49 Å]", "Zn": "4 Cl (2 at 2.22, 1 at 2.29 and 1 at 2.32 Å) [ZnCl₄ tetrahedron, angles 104 to 122°]", "Cl1": "2 Zn at 2.29 and 2.32 Å (98° apart) and 2 Rb at 3.66 Å", "Cl2": "1 Zn at 2.22 Å and 4 Rb at 3.39 to 3.87 Å"}, "shortest_distances_of_other_pairs_Å": {"Zn–Zn": 3.49}, "lowest_mixture_of_other_formulas": [{"formula": "Rb2ZnCl4", "space_group": "Pnma", "share_of_atoms": 0.7, "formation_energy_eV_per_atom": -1.991, "structure_is_from": "the Materials Project"}, {"formula": "ZnCl2", "space_group": "P4_2/nmc", "share_of_atoms": 0.3, "formation_energy_eV_per_atom": -1.424, "structure_is_from": "the Materials Project"}], "energy_above_that_mixture_meV_per_atom": 5}, "notes_on_the_results": {"notes": ["The crystal's relaxation moved far from the starting structure.", "The crystal's relaxation began in space group P2_1 with 10 atoms in the primitive cell, and ended within 0.03 Å of the higher symmetry of space group Cmc2_1.", "Through its 4 Cl, Zn shares corners with 2 Zn (Zn–Cl–Zn 98°). That count leaves out Rb.", "Another structure of this formula, one from OQMD in space group P2_1, lies 9 meV per atom above the crystal.", "No moments survive from a start with parallel spins.", "The band gap is direct, at Γ."]}, "run_times": {"relaxation_and_ground_state": ["The learned potential PET-MAD, first guess at the structure, which DFT may not use (10 atoms): 15 s on 4 vCPUs (AMD EPYC).", "r²SCAN+rVV10 single point (10 atoms, 36 k-points, spin-polarised): 19 s on 4 vCPUs (Intel Xeon 6975P-C).", "r²SCAN+rVV10 relaxation, 2 runs (10 atoms): 33 s (36 k-points, 13 steps) and 42 s (150 k-points, 2 steps) on 4 vCPUs.", "r²SCAN+rVV10 relaxation (10 atoms, 32 k-points, 3 steps): 7 s on 16 vCPUs (AMD EPYC).", "r²SCAN+rVV10 single point with band energies, 2 runs (10 atoms, 32 k-points): 11 s (bands at 5 k-points) and 16 s (bands at 87 k-points) on 4 vCPUs.", "Together these used 11 vCPU-minutes."]}}